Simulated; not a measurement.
{"formula": "In4Se3S", "space_group": "Pmn2_1", "property": "refractive index and optical absorption", "method": {"name": "r²SCAN+rVV10 by independent particles, moved to HSE06's gap, without excitons, local fields, phonons or spin–orbit coupling", "program": "dft", "known_error": "In our tests on 54 crystals with direct gaps over 1.2 eV, it missed the refractive index measured below the gap by 3% on average, while Abbe numbers were about a quarter too high, and absorption near the edge was often only half the measured."}, "notes": ["Local fields would lower the index and the absorption most for light polarised perpendicular to its layers. In our tests on four layered semiconductors, that index less the one within the layers was 0.2 to 0.6 too high, so a large birefringence may be half the real one, and a small one many times too small or of the wrong sign.", "The onsets share the error of HSE06's gap. In our tests on 150 semiconductors to which it gave 1 to 4 eV, HSE06 missed the measured gap by 0.3 eV on average, and was up to about 1 eV too narrow in ionic ones.", "Coordinates of k are in the reciprocal axes of the conventional cell."], "caution": "Some of these results are doubtful; see the notes after them.", "structure": {"cell": {"a": 8.095, "b": 9.687, "c": 6.522}, "sites": [["In", "2a", 0, 0.1158, 0], ["In", "2a", 0, 0.8678, 0.4914], ["In", "4b", 0.2222, 0.3385, 0.4427], ["Se", "2a", 0, 0.8589, 0.8934], ["Se", "4b", 0.2425, 0.2735, 0.892], ["S", "2a", 0, 0.1121, 0.3845]], "relaxed_in": "r²SCAN+rVV10", "starting_structure": "a calculated one from the Alexandria database"}, "values": {"refractive_index_at_long_wavelengths": 2.67, "electronic_permittivity": 7.12, "refractive_index_at_589_nm": 3.25, "refractive_index_at_589_nm_by_polarisation": {"along a": 3.57, "along b": 3.25, "along c": 2.96}, "birefringence_at_long_wavelengths": 0.128, "birefringence_at_589_nm": 0.612, "abbe_number": null, "onset_of_direct_absorption_at_1_per_μm_eV": 1.94, "onset_above_band_gap_eV": 0.73, "onset_of_direct_absorption_at_10_per_μm_eV": 2.39, "direct_absorption_at_589_nm_per_μm": 6.8, "efficiency_of_an_ideal_solar_cell_0.5_μm_thick_by_direct_absorption_percent": 14.6}, "ground_state": {"method": "r²SCAN+rVV10", "program": "dft", "energy_above_hull_meV_per_atom": 139, "magnetic_order": "none"}, "notes_on_the_results": {"notes": ["Every transition is moved up by 0.43 eV, which makes the least direct gap 1.71 eV, as in HSE06. The band gap in HSE06 is 1.21 eV, and without phonons nothing is absorbed between the two.", "The transition across r²SCAN+rVV10's least direct gap, at the zone-boundary point k = (0, 0.5, 0), is weak: its Kane energy 2|p|²/m is 0.19 eV, as a mean over polarisations (0.00 along a, 0.57 along b and 0.00 along c). The first transition at that point whose mean Kane energy is 1 eV or more lies 0.83 eV higher.", "Some polarisation reaches 1 per μm at 1.91 eV, and at 2.18 eV all of them do, a spread of 0.27 eV. By axis, it is first reached at 1.91 eV along a, 2.06 eV along b and 2.18 eV along c.", "Up to 9 eV, the mean ε₂, smoothed, has peaks of 8.7 at 4.2 eV and 9.3 at 5.1 eV.", "Light of 589 nm lies above the direct gap, so the index there is the real part of a complex one, which we haven't tested and which can change fast with the wavelength. The mean index rises by 0.0933 from 656 to 486 nm, for an Abbe number of 24.1, which doesn't count, since the crystal absorbs at or near those wavelengths.", "Sunlight (AM1.5G) offers 39.3 mA/cm² above the band gap of 1.21 eV, of which a film 500 nm thick on a mirror, with no reflection at its front, absorbs 17.6 by direct transitions. With only the radiative loss of a perfect absorber with that gap, a film's efficiency would be 14.6%. With so indirect a gap a real film also absorbs with a phonon's help, as silicon does, and could be far more efficient.", "The remaining notes are on the crystal's structure and ground state.", "At its size, the gap in r²SCAN+rVV10 is typically 20 to 40% too narrow, by our tests, and can be under half the real one."]}, "run_times": {"this_property": ["HSE06 single point with band energies (16 atoms, 36 k-points, bands at 6 k-points): 44 s on 32 vCPUs (AMD EPYC).", "r²SCAN+rVV10 single point with independent-particle optics (16 atoms, 72 k-points, 89 empty bands): 28 min on 4 vCPUs (AMD EPYC).", "r²SCAN+rVV10 single point with independent-particle optics (16 atoms, 72 k-points, 1 k-point for the optics, 27 empty bands): 28 s on 16 vCPUs (AMD EPYC).", "Together these used 2.4 vCPU-hours."]}}